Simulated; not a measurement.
{"formula": "Sr6(BP4O16)(PO4)", "space_group": "I-4c2", "property": "elastic stiffness", "method": {"name": "r²SCAN, from the stresses under strains of about 1% with the atoms relaxed, at 0 K", "program": "dft", "known_error": "In our tests of r²SCAN on semiconductors and insulators without moments, the bulk modulus was typically 6% from the measured one (167 crystals), and the shear modulus 4%, mostly too high (57)."}, "notes": ["The constants are the independent ones, in Voigt's notation, with x along a and y in the plane of a and b.", "The first three moduli are a polycrystal's, as Hill's means of Reuss's and Voigt's bounds, and they give the sound speeds and the Debye temperature. The hydrostatic bulk modulus is a single crystal's, in the limit of zero pressure. The minimum conductivity is Cahill's estimate of what vibrations alone would carry in the same solid fully disordered, at high temperature, and isn't the crystal's.", "An elastically stable crystal can still have unstable vibrations.", "The remaining notes are on the crystal's structure and ground state.", "The gap in r²SCAN is typically 20 to 30% too narrow, by our tests."], "values": {"bulk_modulus_GPa": 74.3, "shear_modulus_GPa": 36.1, "young_modulus_GPa": 93.1, "poisson_ratio": 0.29, "elastically_stable": true, "elastic_constants_GPa": {"C11": 117, "C12": 47.0, "C13": 49.4, "C33": 148, "C44": 36.9, "C66": 29.5}, "density_g_per_cm3": 3.69, "hydrostatic_bulk_modulus_GPa": 73.8, "bulk_modulus_bounds_GPa": [73.8, 74.8], "shear_modulus_bounds_GPa": [35.8, 36.4], "universal_anisotropy_index": 0.1, "bulk_over_shear_modulus": 2.06, "young_moduli_along_x_y_z_GPa": [90.8, 90.8, 118], "linear_compressibilities_along_x_y_z_per_TPa": [5.1, 5.1, 3.35], "longitudinal_sound_speed_km_per_s": 5.76, "transverse_sound_speed_km_per_s": 3.13, "mean_sound_speed_km_per_s": 3.49, "debye_temperature_K": 429, "minimum_lattice_thermal_conductivity_W_per_m_K": 1.1}, "measured": ["Measured: density 3.691 g/cm³ (tetragonal, powder, X-ray density).", "Measured: density 3.683 g/cm³ (tetragonal, X-ray density)."], "structure": {"cell": {"a": 9.775, "c": 19.066}, "sites": [["Sr", "8e", 0.2209, 0.2209, 0.25], ["Sr", "16i", 0.0067, 0.3002, 0.0852], ["B", "4b", 0, 0, 0], ["P", "4c", 0, 0.5, 0.25], ["P", "16i", 0.0231, 0.2051, 0.9014], ["O", "16i", 0.0113, 0.3352, 0.4436], ["O", "16i", 0.0295, 0.3705, 0.7059], ["O", "16i", 0.0783, 0.0987, 0.9594], ["O", "16i", 0.0975, 0.1427, 0.3637], ["O", "16i", 0.1495, 0.2285, 0.8571]], "relaxed_in": "r²SCAN", "starting_structure": "a measured one from the Crystallography Open Database"}, "ground_state": {"method": "r²SCAN", "program": "dft", "energy_above_hull_meV_per_atom": 7, "magnetic_order": "none"}, "run_times": {"this_property": ["r²SCAN relaxation in a fixed cell for the elastic constants, 5 runs (64 atoms, 3×3×3 k-mesh): from 31 s (1 step) to 2.5 min (6 steps) on 16 vCPUs (AMD EPYC), summing to 7.9 min."]}}